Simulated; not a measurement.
{"formula": "GeSiS4", "space_group": "I-4", "property": "piezoelectric response", "method": {"name": "r²SCAN, from the Berry phases and stresses of strained cells, the Born charges and the vibrations at Γ, at 0 K", "program": "dft", "known_error": "In our tests of r²SCAN on three crystals like wurtzite, d₃₃ was 2 to 20% from the measured one, and a soft crystal's coefficients, or those whose electrons' and atoms' parts largely cancel, can be much further off."}, "notes": ["The coefficients are the independent ones of one domain, in Voigt's notation, with x along a and y in the plane of a and b. e is for a held strain, and d for a free crystal.", "The remaining notes are on the crystal's structure and ground state.", "The gap in r²SCAN is typically 20 to 30% too narrow, by our tests."], "caution": "Some of these results are doubtful; see the notes after them.", "structure": {"cell": {"a": 5.62, "c": 8.846}, "sites": [["Ge", "2a", 0, 0, 0], ["Si", "2c", 0, 0.5, 0.25], ["S", "8g", 0.2229, 0.2592, 0.1288]], "relaxed_in": "r²SCAN", "starting_structure": "a calculated one from the Alexandria database"}, "values": {"largest_longitudinal_e_C_per_m2": 0.07, "largest_longitudinal_d_pC_per_N": 2.1, "largest_shear_d_pC_per_N": 10.3, "size_of_hydrostatic_d_pC_per_N": 0.0, "largest_longitudinal_g_mV_m_per_N": 30.9, "largest_thickness_coupling_k2_percent": 0.1, "largest_shear_thickness_coupling_k2_percent": 0.5, "largest_clamped_film_e31f_C_per_m2": 0.15, "largest_harvesting_figure_GPa": 0.3, "e_C_per_m2": {"e14": 0.01, "e15": 0.01, "e31": -0.01, "e36": 0.15}, "d_pC_per_N": {"d14": 0.3, "d15": 0.2, "d31": -0.2, "d36": 10.3}, "elastic_constants_GPa": {"C11": 51.9, "C12": -1.4, "C13": 26.7, "C33": 49.3, "C44": 31.8, "C66": 14.6, "C16": -0.1}}, "ground_state": {"method": "r²SCAN", "program": "dft", "energy_above_hull_meV_per_atom": 9, "magnetic_order": "none"}, "notes_on_the_results": {"notes": ["The longitudinal e is largest in size along (x, y, z) = (0.58, 0.58, 0.58), at +0.07 C/m². Of that, −0.41 comes from the electrons with the atoms held, and +0.48 from the atoms' shifts.", "A plate's most nearly longitudinal thickness vibration has a coupling k² of up to 0.1%, with the plate's normal along (x, y, z) = (0.57, 0.57, 0.60). Along it, the static permittivity with the cell held is 7.7, and the stiffness against stretching is 64 GPa. A shear thickness vibration's k² is up to 0.5%, with the normal along (x, y, z) = (0.48, 0.52, 0.71).", "In a film that its substrate holds in the plane, the transverse coefficient e₃₁,f, which is the charge on its faces for a stretch in the plane, is up to 0.15 C/m² in size, with the film's normal along (x, y, z) = (0.19, 0.19, 0.96). The harvesting figure e₃₁,f²/ε is up to 0.3 GPa, with the normal along (x, y, z) = (0.22, 0.22, 0.95), where the film's relative permittivity is 8.4.", "In size, the largest longitudinal d is 2.1 pC/N, along (x, y, z) = (0.58, 0.58, 0.58). The largest voltage coefficient g of a plate with electrodes on its faces, which is d over the free crystal's permittivity, both along its normal, is 30.9 mV m/N, along (x, y, z) = (0.59, 0.59, 0.55). The largest shear coefficient of any cut is 10.3 pC/N in size, with the field along c, and the shear in the plane normal to the field. The crystal isn't polar, so an equal pressure on all sides gives no polarisation.", "The electrons' and the atoms' parts largely cancel, so e and the figures that follow from it are rough."]}, "run_times": {"this_property": ["r²SCAN DFPT Γ-point phonons, permittivity and Born charges with their ground state (6 atoms, 4×4×4 k-mesh, 4×4×4 k-mesh for the field's response in a reduced basis): 2.7 min on 4 vCPUs (AMD EPYC).", "r²SCAN single point with Berry-phase polarisation, 5 runs (6 atoms, 5×5×5 k-mesh): 9 to 23 s each on 4 vCPUs, summing to 80 s.", "Together these used 16 vCPU-minutes."]}}